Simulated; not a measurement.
{"formula": "La4IrNSe2", "space_group": "P2/m", "property": "Bader charges", "method": {"name": "r²SCAN+rVV10, with Bader's analysis of the density", "program": "our DFT code", "known_error": "In our tests on over 100 crystals, our DFT code's and VASP's mean charges of an element differed by 0.01 e in the median, and by about 0.3 e at most, in perchlorates, where our DFT code's match a calculation with all the electrons."}, "notes": ["A Bader charge is not an oxidation state: in a salt it's usually smaller, and in an alloy it also counts how the atoms share the space.", "Our own script averages the atoms' charges, and gives any maximum of the density on a bond between two like atoms of a non-metal or metalloid to those atoms.", "Electrons between the atoms, as in an electride, count as an atom's unless the density has a maximum there.", "The values leave out spin–orbit coupling."], "structure": {"cell": {"a": 6.965, "b": 4.135, "c": 7.394, "beta": 106.73}, "sites": [["La", "2m", 0.26, 0, 0.7873], ["La", "2n", 0.2703, 0.5, 0.2133], ["Ir", "1a", 0, 0, 0], ["N", "1e", 0.5, 0.5, 0], ["Se", "1f", 0, 0.5, 0.5], ["Se", "1g", 0.5, 0, 0.5]], "relaxed_in": "r²SCAN+rVV10", "starting_structure": "a calculated one from the Alexandria database"}, "values": {"mean_charges_e": {"La": 1.6, "Ir": -1.86, "N": -1.83, "Se": -1.35}, "mean_basin_volumes_Å3": {"La": 22.1, "Ir": 31.4, "N": 19.1, "Se": 32.5}}, "ground_state": {"method": "r²SCAN+rVV10", "program": "our DFT code", "energy_above_hull_meV_per_atom": 72, "magnetic_order": "none"}, "run_times": {"this_property": ["Our DFT code, r²SCAN+rVV10 single point with Bader charges (8 atoms, 420 k-points): 18 s on 16 vCPUs (AMD EPYC)."]}}